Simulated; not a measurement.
{"formula": "Na3Np2TcN6", "space_group": "C2/m", "property": "relaxed structure and formation energy", "method": {"name": "r²SCAN", "program": "dft", "known_error": "On compounds of Pa to Cm in our tests, with or without rVV10, it missed over 50 measured formation enthalpies by 0.07 to 0.08 eV per atom and 147 volumes by 2.2% on average. Its competing phases and elements may have used any of our builds."}, "notes": ["A learned potential took the relaxation's first steps, and DFT finished it. No distortion of lower symmetry was looked for, except any that an order of spins or orbitals brings, so the crystal may be unstable against one.", "The values with spin–orbit coupling rest on a further run, with no atom moved and the spins started along c. All the others leave it out. With Pa to Cm we haven't tested the coupling's effect on the formation energy against measurement, and it can differ much between functionals and between programs.", "In our tests the cohesive energies of 22 transition metals missed by 0.4 eV per atom on average, and a compound carries its elements' errors in proportion.", "In our tests the cohesive energies of Th to Cm missed by up to 1 eV per atom.", "The density takes Tc's mass number as 98.", "A label such as Na1 counts that element's sites, in the structure's order.", "The formation energy is relative to bcc Na, α-Np, hcp Tc and N₂ molecules.", "Our list of phases has no other structure of this formula, so none was compared.", "A partly filled 5f shell has several states in r²SCAN, and a calculation can end in one that is up to 0.1 eV per atom above the lowest, with another gap and another ranking of the magnetic orders.", "The moments on neptunium are the spins alone, without the orbital moment, which opposes the spin and is usually as large or larger. The real moments on neptunium, and their order, may be quite different, or they may vanish.", "With spin–orbit coupling a gap in r²SCAN is usually too narrow, so it needn't be nearer the real one than the gap without.", "r²SCAN can choose the wrong magnetic order, or give one to a crystal that really has none."], "structure": {"cell": {"a": 5.666, "b": 10.048, "c": 5.889, "beta": 107.25}, "sites": [["Na", "2a", 0, 0, 0], ["Na", "4g", 0, 0.3425, 0], ["Np", "4h", 0, 0.1642, 0.5], ["Tc", "2d", 0, 0.5, 0.5], ["N", "4i", 0.2387, 0, 0.6933], ["N", "8j", 0.2344, 0.3388, 0.6888]], "relaxed_in": "r²SCAN", "before_relaxation": {"source": "a calculated one from the Alexandria database", "space_group": "C2/m", "cell": {"a": 5.664, "b": 9.819, "c": 6.003, "beta": 108.14}, "sites": [["Na", "2a", 0, 0, 0], ["Na", "4g", 0, 0.3412, 0], ["Np", "4h", 0, 0.1668, 0.5], ["Tc", "2d", 0, 0.5, 0.5], ["N", "4i", 0.2272, 0, 0.6918], ["N", "8j", 0.2318, 0.3321, 0.6916]]}}, "values": {"formation_energy_eV_per_atom": -0.831, "energy_above_hull_meV_per_atom": 72, "cohesive_energy_eV_per_atom": 4.74, "band_gap_eV": 0.13, "gap_is_direct": true, "least_direct_gap_eV": 0.13, "density_g_per_cm3": 7.52, "volume_Å3_per_atom": 13.34, "magnetic_order": "antiferromagnetic", "kind_of_order_is_decided_in_this_method": true, "net_moment_μB_per_formula_unit": 0.0, "formation_energy_with_spin_orbit_eV_per_atom": -0.866, "band_gap_with_spin_orbit_eV": 0.0, "dimensions_of_bonding": 3, "is_polar": false, "nearest_neighbours_Å": {"Np–N": 2.12, "Tc–N": 2.12, "Na–N": 2.52}, "neighbours": {"Na1": "6 N (2 at 2.56 and 4 at 2.57 Å) [NaN₆ octahedron, angles 78 to 102°]", "Na2": "6 N (2 at 2.52, 2 at 2.56 and 2 at 2.70 Å) [NaN₆ octahedron, angles 79 to 102°]", "Np": "6 N (2 at 2.12, 2 at 2.22 and 2 at 2.28 Å), 3 Tc (2 at 3.28 and 1 at 3.37 Å), 3 Np (1 at 3.30 and 2 at 3.32 Å) and 6 Na (2 at 3.38, 2 at 3.43 and 2 at 3.45 Å) [NpN₆ octahedron, angles 79 to 99°]", "Tc": "6 N (2 at 2.12 and 4 at 2.18 Å), 6 Np (4 at 3.28 and 2 at 3.37 Å) and 6 Na (4 at 3.34 and 2 at 3.43 Å) [TcN₆ octahedron, angles 82 to 98°]", "N1": "1 Tc at 2.12 Å, 2 Np at 2.22 Å and 3 Na (2 at 2.52 and 1 at 2.56 Å)", "N2": "2 Np at 2.12 and 2.28 Å, 1 Tc at 2.18 Å and 3 Na (1 at 2.56, 1 at 2.57 and 1 at 2.70 Å)"}, "shortest_distances_of_other_pairs_Å": {"Na–Na": 3.16}, "lowest_mixture_of_other_formulas": [{"formula": "NaNpN2", "space_group": "C2/m", "share_of_atoms": 0.667, "formation_energy_eV_per_atom": -1.157, "structure_is_from": "OQMD"}, {"formula": "NaTcN2", "space_group": "R3m", "share_of_atoms": 0.333, "formation_energy_eV_per_atom": -0.398, "structure_is_by_analogy": true}], "energy_above_that_mixture_meV_per_atom": 72}, "notes_on_the_results": {"notes": ["The hull is built from a list of measured and predicted phases of these elements, in the same method. Most of those were relaxed by a learned potential and then loosely by DFT, which in a few left the potential's cell as it was. Where a further search of such a phase's structure and magnetic order ended lower and lowers the hull, that result counts.", "Through its 6 N, each Na shares edges with 6 Na, 4 Np and 2 Tc, and corners with 4 Np and 2 Tc. Through its 6 N, Np shares edges with 6 Na, 3 Np and 3 Tc, and corners with 6 Na. Through its 6 N, Tc shares edges with 6 Na and 6 Np, and corners with 6 Na.", "Technetium and neptunium have no stable isotopes, so this crystal is radioactive.", "Its gap is called direct or indirect in the zone of the magnetic cell, which is twice as large as the crystal's primitive cell and folds its bands. r²SCAN puts the filled 5f levels of neptunium too high and the empty ones too low, so the real gap may be much wider than r²SCAN's.", "With spin–orbit coupling it has no gap, as the valence and conduction bands touch."]}, "run_times": {"relaxation_and_ground_state": ["The learned potential PET-OMat, first guess at the structure, which DFT may not use (12 atoms): 8 s on 4 vCPUs (AMD EPYC).", "r²SCAN single point, 2 runs (12 atoms): 68 s (288 k-points, light settings) and 89 s (63 k-points, spin-polarised) on 4 vCPUs (Intel Xeon).", "r²SCAN single point, 29 runs (spin-polarised): from 15 s (12 atoms, 288 k-points, light settings) to 4.0 min (24 atoms, 144 k-points) on 16 vCPUs, summing to 38 min.", "r²SCAN relaxation, 5 runs (spin-polarised): from 5.3 min (12 atoms, 256 k-points, 14 steps) to 20 min (24 atoms, 140 k-points, 13 steps) on 16 vCPUs (Intel Xeon), summing to 54 min.", "r²SCAN single point with band energies, 6 runs (24 atoms, spin-polarised): from 22 s (40 k-points, bands at 11 k-points) to 4.2 min (144 k-points, bands at 85 k-points) on 16 vCPUs, summing to 13 min.", "r²SCAN+SOC single point with band energies (24 atoms, 40 k-points, bands at 11 k-points): 6.2 min on 16 vCPUs (Intel Xeon).", "Together these used 30 vCPU-hours."]}}